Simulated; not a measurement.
{"formula": "VNi4Ge", "space_group": "C2/m", "property": "orbital make-up of the electronic states", "method": {"name": "r²SCAN, with Löwdin's projections of the states", "program": "our DFT code", "known_error": "In our tests on 61 crystals, our DFT code and VASP agreed within 0.05 eV on a centre and 1 point on a share nine times in ten, but another choice of orbitals often changes a share by 10 to 60% of itself, and typically moves a centre by 0.1 eV, or by 0.3 for an early metal's d and 0.7 for a metal's p."}, "notes": ["Our DFT code projects the states on free atoms' orbitals, made orthogonal by Löwdin's method, and our own script averages over energy, so counts and shares are approximate.", "A shell's centre is the mean energy of the middle 80% of its filled states, over all its element's atoms, and its marks are the means around their 10% and 90% points. Its count includes its share of the bonds, so a formally empty shell has one too.", "Energies are from the Fermi level, and states are counted down to −12 eV, or −17 for V 3d, Ge 4s and Ge 4p. A shell may have gaps between its marks, so its centre is a mean and needn't be a level. Weight in a distant band can pull a mark far out, and the centre too.", "Densities of states are of both spins, and are converged to about 5%, except beside narrow peaks and in dips. Those at the Fermi level are averaged over about 0.1 eV, so beside a steep edge they take in its tail.", "The rest of the states lies in shells that aren't named, such as most elements' outer s, or in no orbital, as between the atoms. Most metals' empty p shells aren't projected on, so their neighbours' counts and shares take in part of that weight."], "caution": "The crystal's structure or ground state is in some doubt; see the notes after the results.", "structure": {"cell": {"a": 4.247, "b": 7.696, "c": 4.247, "beta": 103.82}, "sites": [["V", "2a", 0, 0, 0], ["Ni", "4g", 0, 0.3344, 0], ["Ni", "4h", 0, 0.1637, 0.5], ["Ge", "2d", 0, 0.5, 0.5]], "relaxed_in": "r²SCAN", "starting_structure": "a calculated one from the Alexandria database"}, "values": {"filled_shells": {"V 3d": {"electrons_per_atom": 4.0, "centre_eV": -2.41, "lower_mark_eV": -4.9, "upper_mark_eV": -0.4}, "Ni 3d": {"electrons_per_atom": 8.9, "centre_eV": -2.16, "lower_mark_eV": -3.9, "upper_mark_eV": -0.7}, "Ge 4s": {"electrons_per_atom": 1.4, "centre_eV": -10.26, "lower_mark_eV": -11.4, "upper_mark_eV": -5.1}, "Ge 4p": {"electrons_per_atom": 3.3, "centre_eV": -4.87, "lower_mark_eV": -6.9, "upper_mark_eV": -1.7}}, "states_at_the_fermi_level_per_eV_per_atom": 0.61, "mean_states_per_eV_per_atom_in_ranges_from_the_fermi_level": {"−1.5 to 0 eV": 1.55, "−0.3 to 0 eV": 0.79, "0 to 0.3 eV": 0.5, "0 to 1.5 eV": 0.78}, "shares_at_the_fermi_level_percent": {"Ni 3d": 57, "V 3d": 28, "Ge 4p": 6, "Ge 4s": 1, "the rest": 9}, "states_at_the_fermi_level_per_eV_per_atom_of_its_element": {"V 3d": 1.01, "Ni 3d": 0.52, "Ge 4s": 0.035, "Ge 4p": 0.21}}, "ground_state": {"method": "r²SCAN", "program": "our DFT code", "energy_above_hull_meV_per_atom": 38, "magnetic_order": "antiferromagnetic", "kind_of_order_is_decided_in_this_method": false}, "notes_on_the_results": {"notes": ["Within 1.5 eV of the Fermi level the density of states, per eV and atom and averaged over about 0.1 eV, is highest (2.39) at −0.95 eV. Within 1.5 eV of the Fermi level it is lowest (0.48) at +0.15 eV.", "The remaining notes are on the crystal's structure and ground state.", "The magnetic order is undecided, since the lowest states are too close to rank with confidence. DFT often gives a metal weak moments that the real one lacks, so this one's may not be real."]}, "run_times": {"this_property": ["Our DFT code, r²SCAN single point with density of states (12 atoms, 405 k-points, 2,304-point k-mesh for the density of states, spin-polarised): 94 s on 16 vCPUs (AMD EPYC)."]}}